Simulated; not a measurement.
{"formula": "Ba5Sr4In4", "space_group": "Cm", "property": "magnetic ground state among collinear orders", "method": {"name": "r²SCAN", "program": "dft", "known_error": "On metals with no moment on V to Ni or in an f shell in our tests, it told rightly whether a magnet has a net moment or is an antiferromagnet in 4 of 7, gave moments to 7 of 18 that have no magnetic order, and made weak magnets' moments several times too large. Its competing phases and elements may have used any of our builds. Put on one zero, their energies agreed within 0.13 meV per atom in nine of ten, but about one magnetic run in fifty ended in another state."}, "notes": ["The moments are spins alone, and a site's is that within a sphere whose radius is about 0.4 of its atom's shortest bond.", "A label such as Ba3 counts that element's sites, in the structure's order.", "The crystal's structure is within 0.1 Å of space group C2/m."], "caution": "Some of these results are doubtful; see the notes after them.", "structure": {"cell": {"a": 19.017, "b": 5.812, "c": 13.841, "beta": 131.5}, "sites": [["Ba", "2a", 0, 0, 0], ["Ba", "2a", 0.0894, 0, 0.7739], ["Ba", "2a", 0.2971, 0, 0.3648], ["Ba", "2a", 0.3865, 0, 0.1396], ["Ba", "2a", 0.6921, 0, 0.0689], ["Sr", "2a", 0.0858, 0, 0.3658], ["Sr", "2a", 0.3021, 0, 0.775], ["Sr", "2a", 0.5676, 0, 0.5633], ["Sr", "2a", 0.8184, 0, 0.5751], ["In", "2a", 0.4573, 0, 0.7323], ["In", "2a", 0.6176, 0, 0.2507], ["In", "2a", 0.7685, 0, 0.8884], ["In", "2a", 0.9285, 0, 0.4047]], "relaxed_in": "r²SCAN", "starting_structure": "a calculated one from the Alexandria database"}, "values": {"magnetic_order": "antiferromagnetic", "kind_of_order_is_decided_in_this_method": true, "net_moment_μB_per_formula_unit": 0.0, "site_moments_μB": {"Ba3": [0.04, -0.04], "Ba4": [0.06, -0.06], "In4": [0.07, -0.07], "In1": [0.07, -0.07], "In3": [0.13, -0.13], "In2": [0.09, -0.09]}, "list_of_orders": [{"order": "the ground state's order", "energy_meV_per_magnetic_atom": -9.7}, {"order": "parallel spins", "energy_meV_per_magnetic_atom": 0}, {"order": "no moments", "energy_meV_per_magnetic_atom": 27}]}, "ground_state": {"method": "r²SCAN", "program": "dft", "energy_above_hull_meV_per_atom": 19}, "notes_on_the_results": {"notes": ["By their coarse meshes of k-points, the list's energies can be several meV off.", "The crystal's relaxation began in space group I4/m with 13 atoms in the primitive cell, and didn't keep that symmetry.", "Spins are opposed in all of the In2–In4 pairs at 4.77 Å and in all of the In3–In4 pairs at 5.61 Å. Only some starts reach its moments, and DFT often gives such a metal moments that the real one lacks, so this one's may not be real.", "This is the lowest state found from eight collinear starts. The list's distances and energies, per magnetic atom, are from rougher runs with fewer k-points, on the structure relaxed from parallel spins. With the two compared states relaxed and with the full k-points, this state lies 27 meV per magnetic atom below parallel spins. The atoms that count as magnetic here are 3/4 of the In.", "This order ends lower than in the list, after a relaxation that strains the crystal by up to 4.7% and shifts atoms by up to 0.25 Å."]}}